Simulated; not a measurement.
{"material": "amorphous SiO₂/largely crystalline HfO₂ with an oxide layer of 75% Sn and 25% Nd", "family": "dipole layers between amorphous silica and largely crystalline hafnia", "design": {"dopant": "Sn", "codopant": "Nd", "share": 25}, "added_cations_1e14_per_cm2": {"Nd": 1.81, "Sn": 5.44}, "method": "Learned potentials made this structure. NEP89 quenched the two films, and PET-MAD relaxed them, and then, with every mass set to 25 u, melted the middle of the stack at 5000 K, held it at 3200 K for 4.5 ps, cooled it to 1400 K in 9 ps and then to 100 K, and relaxed it. r²SCAN in our DFT code at 500 eV (PAW, Γ point, dipole correction) then relaxed it for up to 12 steps, towards 0.12 eV/Å. Atoms tagged 0 stayed where the potentials put them, and those tagged 2 moved as one body. The undoped stacks' and crystalline oxides' values were calculated beforehand in our DFT code, with the same PAW files. A threshold shift is the vacuum step of a blank, which is the same stack with a layer of HfO₂, less this stack's. The learned potential is poor for open 4f shells, so it melted La in place of Nd, and only the DFT relaxation tells the two apart. There Nd is trivalent, with its 4f electrons held in the core, so their levels are left out of the gap.", "check_against_measurements": "This method missed its check: for six elements, differences between mean shifts were 0.32 V off, where 0.25 was allowed and predicting no change gives 0.44. That supports a large change's direction, and not its size. The other quantities are unchecked. No measured shift was compared for Nd. No measured shift was compared for Sn.", "limits": "There is no silicon channel, gate metal or fixed charge, and the layer was put at the interface by hand. The potentials have no explicit long-range electrostatics. PET-MAD's energies favour large dipoles more than r²SCAN's do, so it probably exaggerates differences between layers. The slab's free faces can set its gap. The melt's height is fixed by an assumed volume for each oxide, which the added thickness mostly repeats.", "note": "This is one small glass. Its step scatters from glass to glass by 0.6 to 1.2 V, depending on the layer, so only the mean of many is a prediction. A state's shares are as our DFT code divides it among the atoms, and another division would give other shares.", "caution": "Some of these results are doubtful; see the notes after them.", "zero_of_the_shifts": "The blank only adds HfO₂ to HfO₂, which should shift nothing, yet its vacuum step lies 0.26 ± 0.05 V from that of the stack with no layer, for an unknown cause. So the zero of these shifts is unsure by about that much, and those from the blank were mostly more negative than the measured ones. This layer's mean shift is negative from the blank and positive from the stack with no layer, so the calculation doesn't show which way it moves a threshold.", "threshold_shift_of_all_cells_V": {"mean": -0.174, "standard_error": 0.07, "cells": 122, "mean_from_the_stack_with_no_layer": 0.072}, "r2SCAN": {"vacuum_step_hafnia_less_silica_eV": -1.413, "slab_gap_eV": 3.173, "highest_filled_state_shares": {"O": 0.95, "Si": 0.0, "Hf": 0.05, "Sn": 0.0, "Nd": 0.0}, "lowest_empty_state_shares": {"O": 0.6, "Si": 0.03, "Hf": 0.07, "Sn": 0.29, "Nd": 0.01}, "threshold_shift_V": -0.412, "largest_force_left_eV_per_angstrom": 1.612, "dopants": {"Nd": {"effective_coordination_number": 4.75, "oxygen_bond_angstrom": 2.387, "share_of_its_oxygens_on_Si": 0.1, "share_of_its_oxygens_on_Hf": 0.8}, "Sn": {"effective_coordination_number": 4.9, "oxygen_bond_angstrom": 2.024, "share_of_its_oxygens_on_Si": 0.34, "share_of_its_oxygens_on_Hf": 0.66}}, "Si_O_Si_bridges": 42, "oxygens_on_one_Si": 12, "O_O_bonds": 0}, "structure_from_the_learned_potentials": {"cell_angstrom": [10.5, 10.5, 29.0], "elements": "O Si O O O O O O Si Si O O O Si O O O Si O O Si O O O Si Si O Si Si Si Si O O O O O O Si Si O Si O Si O O O O O Si Si O O O Si O O O Si O O Si O Si O O Si Si O O O O O Hf O O O Hf O O O O O O O O O Hf O Hf O O O O O O O Hf O O O O O Hf O Hf O O O Hf O Hf Hf Hf O O O Hf O Hf Hf O O O Hf Hf O Hf O Hf O O Hf O O O Hf O Hf Hf Hf O Hf O O O O O Sn O O Sn Sn O O O Nd Sn O Nd O O O Sn O O O Sn", "tags": "11000011000111110101000110110001100010001001010111000100100101010110100021211122221122221212212211122111121222221212111121122122212211111212211111111111111111111111111", "positions_angstrom": [[8.7, 6.687, 11.361], [0.718, 1.172, 9.19], [7.84, 9.416, 5.566], [8.157, 5.403, 7.356], [1.144, 0.239, 5.813], [3.814, 4.537, 5.554], [7.43, 8.824, 10.125], [6.727, 0.826, 9.622], [5.002, 1.686, 6.089], [2.759, 5.348, 6.516], [5.724, 2.92, 5.343], [3.424, 9.863, 11.992], [4.965, 9.305, 10.071], [4.298, 8.619, 11.384], [6.54, 4.412, 12.043], [9.009, 6.875, 14.401], [7.448, 3.324, 8.864], [9.772, 5.522, 11.063], [1.737, 1.59, 7.935], [0.325, 2.272, 13.052], [8.158, 5.497, 5.728], [0.932, 2.723, 5.615], [3.029, 6.828, 5.935], [9.463, 5.018, 9.578], [8.629, 8.289, 11.073], [9.995, 9.21, 8.619], [9.922, 8.638, 10.14], [9.843, 2.532, 11.779], [6.322, 9.556, 6.132], [4.019, 7.942, 6.551], [8.679, 4.283, 8.406], [5.456, 5.592, 9.84], [0.796, 5.892, 11.309], [1.177, 5.092, 6.415], [6.14, 9.698, 7.75], [0.122, 8.522, 5.57], [0.953, 10.164, 12.58], [4.744, 5.787, 8.413], [5.435, 4.437, 5.797], [9.903, 0.354, 8.668], [5.347, 4.358, 10.938], [5.652, 0.36, 5.472], [0.051, 3.935, 6.193], [3.902, 4.516, 11.588], [9.838, 3.474, 7.588], [5.291, 2.955, 10.113], [8.956, 8.503, 7.606], [1.615, 0.127, 10.053], [2.136, 0.206, 11.573], [6.226, 2.243, 9.007], [4.578, 7.365, 7.987], [5.369, 8.294, 5.719], [9.338, 4.465, 5.239], [8.66, 8.444, 14.16], [8.583, 6.984, 5.328], [2.973, 9.179, 6.46], [0.013, 2.229, 10.323], [1.333, 9.26, 6.417], [5.412, 1.902, 7.634], [2.901, 6.488, 13.814], [9.041, 8.372, 5.984], [2.549, 1.394, 14.147], [1.845, 1.586, 6.316], [8.583, 8.889, 12.594], [5.596, 4.886, 7.36], [1.962, 2.458, 13.067], [6.331, 9.765, 9.371], [3.397, 1.702, 5.906], [3.285, 7.452, 10.883], [3.217, 5.222, 8.099], [0.969, 8.95, 7.974], [6.674, 5.241, 5.099], [6.389, 7.896, 23.475], [10.133, 2.505, 18.062], [10.345, 6.158, 23.848], [7.188, 5.773, 16.49], [2.791, 4.152, 19.846], [9.011, 2.583, 20.283], [2.287, 9.654, 23.896], [5.092, 9.645, 23.845], [2.606, 4.398, 22.072], [10.386, 4.409, 21.885], [4.111, 9.521, 20.093], [1.268, 8.034, 18.32], [2.288, 6.148, 23.889], [7.862, 0.899, 22.084], [6.388, 0.897, 23.472], [7.534, 9.65, 23.901], [2.354, 6.416, 17.747], [10.393, 0.901, 21.888], [8.539, 1.168, 15.814], [10.338, 2.661, 23.839], [2.612, 0.899, 22.08], [1.077, 5.922, 16.215], [5.143, 7.891, 21.886], [7.864, 7.904, 22.09], [2.679, 9.579, 18.657], [4.862, 0.769, 15.55], [9.006, 7.803, 17.684], [5.135, 4.395, 21.879], [2.282, 2.653, 23.89], [4.046, 3.54, 15.714], [10.25, 2.343, 16.156], [9.09, 9.85, 20.316], [9.254, 5.675, 15.961], [10.394, 7.915, 21.896], [5.864, 5.643, 18.788], [7.858, 4.405, 22.078], [3.726, 6.148, 22.362], [7.529, 2.65, 23.89], [8.976, 6.154, 22.374], [1.138, 4.402, 23.468], [2.586, 4.903, 15.127], [5.141, 0.892, 21.884], [1.214, 9.99, 19.925], [5.091, 6.141, 23.84], [10.103, 4.191, 19.558], [6.881, 0.128, 17.56], [10.134, 8.381, 19.498], [3.145, 1.738, 16.062], [5.087, 2.649, 23.837], [1.525, 3.278, 15.909], [6.786, 8.103, 19.236], [1.144, 7.904, 23.478], [1.139, 0.902, 23.473], [3.809, 7.903, 18.087], [3.728, 9.649, 22.367], [7.534, 6.146, 23.899], [8.972, 2.654, 22.365], [3.322, 0.802, 17.91], [10.344, 9.662, 23.859], [3.722, 2.649, 22.36], [1.199, 2.861, 19.95], [3.478, 4.604, 18.046], [2.693, 9.108, 15.387], [8.502, 9.73, 16.806], [9.136, 4.962, 17.908], [6.384, 4.398, 23.467], [10.338, 1.053, 19.7], [8.98, 9.654, 22.379], [2.612, 7.901, 22.083], [5.356, 4.69, 17.0], [3.975, 6.123, 16.143], [1.227, 5.378, 19.128], [8.406, 1.964, 12.275], [3.972, 2.618, 20.235], [2.474, 1.817, 11.685], [7.729, 3.522, 13.342], [9.22, 3.949, 14.98], [3.586, 6.158, 20.263], [7.712, 6.428, 18.538], [2.642, 5.941, 11.954], [2.172, 4.029, 13.323], [7.412, 8.868, 15.132], [5.207, 8.147, 12.63], [4.651, 8.198, 14.793], [4.998, 7.505, 19.733], [5.953, 2.827, 17.63], [5.481, 1.092, 19.471], [9.43, 4.178, 11.997], [1.022, 0.79, 16.056], [9.923, 10.234, 18.092], [6.547, 1.608, 16.12], [6.555, 3.191, 14.848], [9.86, 9.277, 14.98], [9.146, 6.326, 20.094], [1.214, 10.012, 14.526]]}, "structure_after_r2SCAN": {"cell_angstrom": [10.5, 10.5, 29.0], "elements": "O Si O O O O O O Si Si O O O Si O O O Si O O Si O O O Si Si O Si Si Si Si O O O O O O Si Si O Si O Si O O O O O Si Si O O O Si O O O Si O O Si O Si O O Si Si O O O O O Hf O O O Hf O O O O O O O O O Hf O Hf O O O O O O O Hf O O O O O Hf O Hf O O O Hf O Hf Hf Hf O O O Hf O Hf Hf O O O Hf Hf O Hf O Hf O O Hf O O O Hf O Hf Hf Hf O Hf O O O O O Sn O O Sn Sn O O O Nd Sn O Nd O O O Sn O O O Sn", "tags": "11000011000111110101000110110001100010001001010111000100100101010110100021211122221122221212212211122111121222221212111121122122212211111212211111111111111111111111111", "positions_angstrom": [[8.728, 6.801, 11.436], [0.707, 1.188, 9.18], [7.84, 9.416, 5.566], [8.157, 5.403, 7.356], [1.144, 0.239, 5.813], [3.814, 4.537, 5.554], [7.364, 8.818, 10.077], [6.734, 0.863, 9.624], [5.002, 1.686, 6.089], [2.759, 5.348, 6.516], [5.724, 2.92, 5.343], [3.339, 9.813, 12.019], [4.9, 9.466, 10.032], [4.246, 8.647, 11.257], [6.708, 4.553, 11.806], [8.752, 7.382, 14.4], [7.448, 3.324, 8.864], [9.765, 5.641, 10.996], [1.737, 1.59, 7.935], [0.234, 2.341, 12.949], [8.158, 5.497, 5.728], [0.932, 2.723, 5.615], [3.029, 6.828, 5.935], [9.387, 5.127, 9.541], [8.568, 8.38, 11.062], [9.995, 9.21, 8.619], [9.882, 8.687, 10.144], [9.78, 2.644, 11.666], [6.322, 9.556, 6.132], [4.019, 7.942, 6.551], [8.679, 4.283, 8.406], [5.459, 5.663, 9.822], [0.807, 5.996, 11.063], [1.177, 5.092, 6.415], [6.14, 9.698, 7.75], [0.122, 8.522, 5.57], [0.907, 10.243, 12.61], [4.744, 5.787, 8.413], [5.435, 4.437, 5.797], [9.903, 0.354, 8.668], [5.392, 4.425, 10.892], [5.652, 0.36, 5.472], [0.051, 3.935, 6.193], [4.009, 4.619, 11.685], [9.838, 3.474, 7.588], [5.257, 3.017, 10.074], [8.956, 8.503, 7.606], [1.582, 0.144, 10.072], [2.087, 0.246, 11.597], [6.214, 2.268, 9.004], [4.578, 7.365, 7.987], [5.369, 8.294, 5.719], [9.338, 4.465, 5.239], [8.4, 8.94, 14.102], [8.583, 6.984, 5.328], [2.973, 9.179, 6.46], [-0.001, 2.299, 10.247], [1.333, 9.26, 6.417], [5.412, 1.902, 7.634], [2.62, 6.788, 13.519], [9.041, 8.372, 5.984], [2.344, 1.597, 14.107], [1.845, 1.586, 6.316], [8.432, 9.161, 12.486], [5.596, 4.886, 7.36], [1.853, 2.619, 12.944], [6.307, 9.818, 9.355], [3.397, 1.702, 5.906], [3.28, 7.498, 10.644], [3.217, 5.222, 8.099], [0.969, 8.95, 7.974], [6.674, 5.241, 5.099], [5.904, 8.696, 23.154], [9.796, 3.396, 17.751], [9.86, 6.957, 23.527], [6.716, 6.434, 16.294], [2.346, 4.974, 19.541], [8.572, 3.381, 19.956], [1.802, 10.453, 23.574], [4.606, 10.445, 23.524], [2.12, 5.198, 21.75], [9.901, 5.209, 21.564], [3.607, 10.254, 19.763], [0.807, 8.766, 17.98], [1.802, 6.947, 23.568], [7.376, 1.699, 21.763], [5.902, 1.696, 23.15], [7.048, 10.45, 23.58], [1.916, 7.19, 17.334], [9.907, 1.7, 21.567], [8.156, 1.756, 15.494], [9.852, 3.46, 23.518], [2.126, 1.698, 21.759], [0.639, 6.363, 15.873], [4.657, 8.69, 21.566], [7.379, 8.703, 21.77], [2.227, 10.312, 18.239], [4.604, 1.368, 15.358], [8.606, 8.688, 17.682], [4.65, 5.195, 21.558], [1.796, 3.452, 23.569], [3.791, 4.129, 15.505], [10.041, 2.548, 16.03], [8.698, 10.588, 19.958], [9.099, 5.997, 15.708], [9.909, 8.714, 21.574], [5.445, 6.379, 18.618], [7.373, 5.204, 21.757], [3.24, 6.947, 22.041], [7.043, 3.449, 23.569], [8.491, 6.953, 22.054], [0.652, 5.202, 23.147], [2.267, 5.305, 14.896], [4.655, 1.692, 21.563], [0.791, 10.766, 19.532], [4.605, 6.941, 23.519], [9.689, 5.014, 19.326], [6.477, 0.904, 17.433], [9.796, 9.064, 19.356], [2.952, 2.317, 15.918], [4.601, 3.448, 23.516], [1.228, 3.648, 15.619], [6.286, 8.871, 18.847], [0.658, 8.703, 23.157], [0.653, 1.702, 23.152], [3.382, 8.609, 17.783], [3.242, 10.448, 22.046], [7.048, 6.946, 23.578], [8.486, 3.453, 22.044], [3.134, 1.547, 17.761], [9.858, 10.461, 23.538], [3.237, 3.449, 22.04], [0.755, 3.682, 19.706], [2.995, 5.383, 17.712], [2.325, 9.212, 15.431], [8.012, 10.391, 16.687], [8.704, 5.788, 17.677], [5.898, 5.197, 23.146], [9.909, 1.861, 19.395], [8.495, 10.453, 22.058], [2.127, 8.701, 21.762], [4.995, 5.415, 16.841], [3.605, 6.727, 15.832], [0.782, 6.195, 18.794], [8.326, 2.12, 12.148], [3.513, 3.444, 19.917], [2.463, 1.86, 11.659], [7.716, 3.692, 13.24], [9.067, 4.247, 14.799], [3.123, 6.945, 19.972], [7.269, 7.205, 18.221], [2.636, 6.001, 11.727], [2.012, 4.215, 13.129], [7.09, 9.414, 14.96], [5.158, 8.126, 12.465], [4.368, 8.536, 14.506], [4.53, 8.286, 19.435], [5.6, 3.547, 17.437], [4.987, 1.835, 19.209], [9.493, 4.298, 11.935], [1.031, 1.103, 16.17], [9.459, 11.326, 17.67], [6.218, 2.306, 15.958], [6.314, 3.7, 14.564], [9.559, 9.854, 14.9], [8.684, 7.077, 19.854], [0.996, 10.33, 14.574]]}, "notes_on_the_results": {"known_limit": "Where our DFT code holds a lanthanide's 4f shell in the core, it uses pslibrary's PAW files with an added f projector. That projector was set by agreement with VASP, so a repeat in VASP isn't wholly independent. "}, "run_times": ["melt and quench of 2 cells with the learned potential PET-MAD, 64 runs (167 atoms): 2,183 to 5,127 s each on 4 vCPUs (AMD EPYC, Intel Xeon).", "r²SCAN relaxation in our DFT code, 128 runs (167 atoms): 126 to 1,354 s each on 16 vCPUs (AMD EPYC, Intel Xeon).", "HSE06 single point in our DFT code, 3 runs (167 atoms): 932 to 1,155 s each on 16 vCPUs (Intel Xeon)."]}